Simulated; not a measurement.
{"formula": "BaSn2VF8", "space_group": "P-1", "property": "electric field gradients and quadrupole couplings", "method": {"name": "r²SCAN+U (U = 1 eV on V)", "program": "dft", "known_error": "In our tests on 74 crystals, none a known magnet or with a U, 83 quadrupole couplings lay typically 10% from the measured ones, but small ones can be far off, and in four salts with nearly degenerate d orbitals Fe's Mössbauer splittings were mostly 1.6 to 3 times too large."}, "notes": ["The gradients are for atoms at rest. Vzz is the tensor's principal value of largest size. A coupling is the size of eQVzz/h, for the isotope's tabulated quadrupole moment Q (Stone, IAEA, INDC(NDS)-0833, 2021). A site's number counts its element's sites in the structure's order.", "Spin–orbit coupling is left out, which can move the gradients at and beside Sn. In our tests it moved some heavy elements' by next to nothing, and Bi's in Bi₂Se₃ by over half.", "The gradients are those of the magnetic state, whose order, uneven filling of the orbitals or slight distortion can give a site a gradient or an asymmetry that the structure's symmetry forbids. Where it makes a site's atoms differ, the largest is given. An NQR line leaves out the hyperfine field of that order, which would split it.", "The remaining notes are on the crystal's structure and ground state.", "In our tests on five chlorides and bromides, the gap in r²SCAN with a U was up to 1.5 eV too narrow. We have tested no fluoride, whose gap may be several eV too narrow.", "r²SCAN+U can choose the wrong magnetic order, or give one to a crystal that really has none."], "caution": "Some of these results are doubtful; see the notes after them.", "structure": {"cell": {"a": 4.917, "b": 5.53, "c": 7.271, "alpha": 85.18, "beta": 91.17, "gamma": 84.99}, "sites": [["Ba", "1a", 0, 0, 0], ["Sn", "2i", 0.4878, 0.454, 0.7175], ["V", "1b", 0, 0, 0.5], ["F", "2i", 0.1307, 0.7343, 0.7212], ["F", "2i", 0.1537, 0.2547, 0.6653], ["F", "2i", 0.3159, 0.9301, 0.3205], ["F", "2i", 0.4365, 0.2759, 0.9789]], "relaxed_in": "r²SCAN+U (U = 1 eV on V)", "starting_structure": "a calculated one from the Alexandria database"}, "values": {"sites": {"Ba": {"Vzz_1e21_V_per_m2": 16.0, "asymmetry": 0.62, "isotope": "137Ba", "quadrupole_coupling_size_MHz": 91.3, "highest_NQR_line_MHz": 48.5}, "Sn": {"Vzz_1e21_V_per_m2": -19.3, "asymmetry": 0.18}, "V": {"Vzz_1e21_V_per_m2": -2.13, "asymmetry": 0.11, "Vzz_axis": "at 14° to its shortest bond (to F)", "isotope": "51V", "quadrupole_coupling_size_MHz": 2.67, "highest_NQR_line_MHz": 0.572}, "F1": {"Vzz_1e21_V_per_m2": 5.95, "asymmetry": 0.88}, "F2": {"Vzz_1e21_V_per_m2": 8.6, "asymmetry": 0.47}, "F3": {"Vzz_1e21_V_per_m2": 5.16, "asymmetry": 0.52}, "F4": {"Vzz_1e21_V_per_m2": 6.5, "asymmetry": 0.43}}}, "ground_state": {"method": "r²SCAN+U", "program": "dft", "energy_above_hull_meV_per_atom": 88, "magnetic_order": "ferromagnetic", "kind_of_order_is_decided_in_this_method": false}, "notes_on_the_results": {"notes": ["By Löwdin's projections, V's d orbitals hold 3.46 electrons, and dxy + dx²−y² − (dxz + dyz)/2 − dz² is +0.07, with z along the axis of Vzz. These counts move charge from anions to cations, so they compare only between sites with like neighbours, and to about 0.03 electron. A positive imbalance makes Vzz more positive, but uneven p orbitals, which aren't counted, often outweigh it.", "Where the asymmetry is near 1, Vzz's sign and axis say little.", "The remaining notes are on the crystal's structure and ground state.", "The magnetic order is undecided, since the lowest states are too close to rank with confidence."]}, "run_times": {"this_property": ["r²SCAN+U single point with electric field gradients (12 atoms, 224 k-points, spin-polarised): 32 s on 16 vCPUs (AMD EPYC).", "r²SCAN+U single point (12 atoms, 224 k-points, spin-polarised): 44 s on 16 vCPUs (AMD EPYC).", "Together these used 20 vCPU-minutes."]}}